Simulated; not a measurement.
{"formula": "Ba2TaN3", "space_group": "Cmcm", "property": "elastic stiffness", "method": {"name": "r²SCAN, from the stresses under strains of about 1% with the atoms relaxed, at 0 K", "program": "our DFT code", "known_error": "In our tests of r²SCAN on semiconductors and insulators without moments, the bulk modulus was typically 6% from the measured one (167 crystals), and the shear modulus 4%, mostly too high (57)."}, "notes": ["The constants are the independent ones, in Voigt's notation, with x along a and y in the plane of a and b.", "The first three moduli are a polycrystal's, as Hill's means of Reuss's and Voigt's bounds, and they give the sound speeds and the Debye temperature. The hydrostatic bulk modulus is a single crystal's, in the limit of zero pressure. The minimum conductivity is Cahill's estimate of what vibrations alone would carry in the same solid fully disordered, at high temperature, and isn't the crystal's.", "An elastically stable crystal can still have unstable vibrations.", "The values leave out spin–orbit coupling.", "The remaining notes are on the crystal's structure and ground state.", "One of its competing phases is an azide, and r²SCAN makes azides too stable beside N₂. So an azide can seem stable though the real one would release energy by giving off N₂.", "The gap in r²SCAN is typically 20 to 30% too narrow, by our tests."], "values": {"bulk_modulus_GPa": 78.1, "shear_modulus_GPa": 29.0, "young_modulus_GPa": 77.5, "poisson_ratio": 0.33, "elastically_stable": true, "elastic_constants_GPa": {"C11": 124, "C12": 69.1, "C13": 51.1, "C22": 117, "C23": 40.0, "C33": 143, "C44": 46.1, "C55": 22.0, "C66": 15.8}, "density_g_per_cm3": 6.52, "hydrostatic_bulk_modulus_GPa": 77.9, "bulk_modulus_bounds_GPa": [77.9, 78.3], "shear_modulus_bounds_GPa": [26.3, 31.7], "universal_anisotropy_index": 1.0, "bulk_over_shear_modulus": 2.69, "young_moduli_along_x_y_z_GPa": [77.8, 77.9, 120], "linear_compressibilities_along_x_y_z_per_TPa": [3.47, 4.98, 4.37], "longitudinal_sound_speed_km_per_s": 4.23, "transverse_sound_speed_km_per_s": 2.11, "mean_sound_speed_km_per_s": 2.37, "debye_temperature_K": 255, "minimum_lattice_thermal_conductivity_W_per_m_K": 0.62}, "structure": {"cell": {"a": 12.112, "b": 6.783, "c": 6.166}, "sites": [["Ba", "8g", 0.154, 0.2842, 0.25], ["Ta", "4c", 0, 0.8219, 0.25], ["N", "4a", 0, 0, 0], ["N", "8g", 0.1348, 0.672, 0.25]], "relaxed_in": "r²SCAN", "starting_structure": "a guess, made by putting other elements into another crystal's structure, and relaxing or resizing it with learned potentials"}, "ground_state": {"method": "r²SCAN", "program": "our DFT code", "energy_above_hull_meV_per_atom": 35, "magnetic_order": "none"}, "repeats": [{"of": "small strains", "report": ["VASP relaxed and strained the crystal again, in r²SCAN.", "Elastic constants in GPa (atoms relaxed under strains of about 1%, x along a and y in the plane of a and b): C₁₁ = 124, C₁₂ = 69.0, C₁₃ = 51.1, C₂₂ = 118, C₂₃ = 40.1, C₃₃ = 142, C₄₄ = 46.1, C₅₅ = 22.0, C₆₆ = 16.0.", "A polycrystal, by Hill's mean: bulk modulus 78.1 GPa, shear modulus 29.1 GPa, Young's modulus 77.6 GPa, Poisson's ratio 0.33."], "run_times": {"this_calculation": ["The learned potential PET-OMat, finite-difference Hessian to precondition DFT's relaxation, 7 runs (12 atoms): 9 to 10 s each on 4 vCPUs (AMD EPYC), summing to 67 s."]}}], "notes_on_the_results": {"notes": ["The remaining notes are on the crystal's structure and ground state.", "The crystal lies 35 meV per atom above another structure of this formula, one from the Materials Project in space group C2/c."]}, "run_times": {"this_property": ["Our DFT code, r²SCAN relaxation in a fixed cell for the elastic constants, 7 runs (12 atoms, 96 k-points): from 6 s (2 steps) to 26 s (5 steps) on 16 vCPUs, summing to 2.0 min."]}}